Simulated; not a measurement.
{"formula": "CaYPdCu", "space_group": "Amm2", "property": "relaxed structure and formation energy", "method": {"name": "r²SCAN", "program": "dft", "known_error": "On alloys and other crystals with few anions or none in our tests, it missed measured formation enthalpies by 0.05 eV per atom and volumes by 1.5% on average. Its competing phases and elements may have used any of our builds. Put on one zero, their energies agreed within 0.13 meV per atom in nine of ten, but about one magnetic run in fifty ended in another state."}, "notes": ["A learned potential took the relaxation's first steps, and DFT finished it. No distortion of lower symmetry was looked for, except any that an order of spins or orbitals brings, so the crystal may be unstable against one.", "The hull is built from a list of measured and predicted phases of these elements, in the same method. Most of those were relaxed by a learned potential and then loosely by DFT, which in a few left the potential's cell as it was.", "In our tests the cohesive energies of 22 transition metals missed by 0.4 eV per atom on average, and a compound carries its elements' errors in proportion.", "The states at the Fermi level are averaged over about 0.1 eV.", "Our list of phases has no other structure of this formula, so none was compared."], "values": {"formation_energy_eV_per_atom": -0.486, "energy_above_hull_meV_per_atom": 41, "cohesive_energy_eV_per_atom": 4.04, "band_gap_eV": 0.0, "states_at_fermi_level_per_eV_per_atom": 0.62, "unenhanced_sommerfeld_coefficient_mJ_per_K2_per_mol_of_atoms": 1.45, "density_g_per_cm3": 5.48, "volume_Å3_per_atom": 22.64, "magnetic_order": "none", "dimensions_of_bonding": 3, "is_polar": true, "nearest_neighbours_Å": {"Pd–Cu": 2.66, "Y–Cu": 2.95, "Ca–Cu": 3.01}, "neighbours": {"Ca": "4 Cu at 3.01 Å, 3 Pd (1 at 3.04 and 2 at 3.05 Å) and 6 Y (2 at 3.70 and 4 at 3.76 Å)", "Y": "3 Cu (2 at 2.95 and 1 at 3.17 Å), 4 Pd at 2.98 Å and 6 Ca (2 at 3.70 and 4 at 3.76 Å)", "Pd": "2 Cu at 2.66 Å (109° apart), 4 Y at 2.98 Å and 3 Ca (1 at 3.04 and 2 at 3.05 Å)", "Cu": "2 Pd at 2.66 Å (109° apart), 3 Y (2 at 2.95 and 1 at 3.17 Å) and 4 Ca at 3.01 Å"}, "shortest_distances_of_other_pairs_Å": {"Ca–Ca": 3.9, "Y–Y": 3.9, "Pd–Pd": 3.9, "Cu–Cu": 3.9}, "lowest_mixture_of_other_formulas": [{"formula": "Ca7Pd3", "space_group": "Pnma", "share_of_atoms": 0.357, "formation_energy_eV_per_atom": -0.503, "structure_is_by_analogy": true}, {"formula": "YCu2", "space_group": "Imma", "share_of_atoms": 0.286, "formation_energy_eV_per_atom": -0.244, "structure_is_from": "the Materials Project"}, {"formula": "YPd", "space_group": "Cmcm", "share_of_atoms": 0.286, "formation_energy_eV_per_atom": -0.921, "structure_is_from": "the Materials Project"}, {"formula": "YCu5", "space_group": "P6/mmm", "share_of_atoms": 0.071, "formation_energy_eV_per_atom": -0.194, "structure_is_from": "the Materials Project"}], "energy_above_that_mixture_meV_per_atom": 41}, "structure": {"cell": {"a": 4.313, "b": 3.898, "c": 10.773}, "sites": [["Ca", "2a", 0, 0, 0], ["Y", "2b", 0.5, 0, 0.2791], ["Pd", "2a", 0, 0, 0.7177], ["Cu", "2b", 0.5, 0, 0.5737]], "relaxed_in": "r²SCAN", "before_relaxation": {"source": "a calculated one from the Alexandria database", "space_group": "Amm2", "cell": {"a": 4.349, "b": 3.893, "c": 10.892}, "sites": [["Ca", "2a", 0, 0, 0], ["Y", "2b", 0.5, 0, 0.2795], ["Pd", "2a", 0, 0, 0.7197], ["Cu", "2b", 0.5, 0, 0.5725]]}}, "notes_on_the_results": {"notes": ["The formation energy is relative to fcc Ca, hcp Y (ferromagnetic in r²SCAN, unlike the real metal; the moments lower that metal by about 40 meV per Y atom), fcc Pd (ferromagnetic in r²SCAN, unlike the real metal; the moments lower that metal by about 10 meV per Pd atom) and fcc Cu.", "No lower state came from starting with parallel or opposed spins."]}, "run_times": {"relaxation_and_ground_state": ["The learned potential PET-MAD, first guess at the structure, which DFT may not use (4 atoms): 13 s on 4 vCPUs (AMD EPYC).", "r²SCAN single point, 10 runs: from 10 s (4 atoms, 420 k-points, light settings) to 37 s (8 atoms, 192 k-points, spin-polarised, light settings) on 4 vCPUs (AMD EPYC), summing to 3.6 min.", "r²SCAN relaxation (4 atoms, 400 k-points, 5 steps): 19 s on 4 vCPUs (AMD EPYC).", "r²SCAN relaxation (4 atoms, 2,352 k-points, 6 steps): 26 s on 16 vCPUs (AMD EPYC).", "r²SCAN single point with band energies (4 atoms, 480 k-points, bands at 369 k-points): 23 s on 4 vCPUs (AMD EPYC).", "Together these used 25 vCPU-minutes."]}}